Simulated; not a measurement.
{"formula": "VCoB3", "space_group": "Cmcm", "property": "orbital make-up of the electronic states", "method": {"name": "r²SCAN, with Löwdin's projections of the states", "program": "our DFT code", "known_error": "In our tests on 61 crystals, our DFT code and VASP agreed within 0.05 eV on a centre and 1 point on a share nine times in ten, but another choice of orbitals often changes a share by 10 to 60% of itself, and typically moves a centre by 0.1 eV, or by 0.3 for an early metal's d and 0.7 for a metal's p."}, "notes": ["Our DFT code projects the states on free atoms' orbitals, made orthogonal by Löwdin's method, and our own script averages over energy, so counts and shares are approximate.", "A shell's centre is the mean energy of the middle 80% of its filled states, over all its element's atoms, and its marks are the means around their 10% and 90% points. Its count includes its share of the bonds, so a formally empty shell has one too.", "Energies are from the Fermi level, and states are counted down to −12 eV, or −17 for V 3d and B 2p. A shell may have gaps between its marks, so its centre is a mean and needn't be a level. Weight in a distant band can pull a mark far out, and the centre too.", "Densities of states are of both spins, and are converged to about 5%, except beside narrow peaks and in dips. Those at the Fermi level are averaged over about 0.1 eV, so beside a steep edge they take in its tail.", "The rest of the states lies in shells that aren't named, such as most elements' outer s, or in no orbital, as between the atoms. Most metals' empty p shells aren't projected on, so their neighbours' counts and shares take in part of that weight."], "structure": {"cell": {"a": 2.989, "b": 17.372, "c": 2.965}, "sites": [["V", "4c", 0, 0.0747, 0.25], ["Co", "4c", 0, 0.7959, 0.25], ["B", "4c", 0, 0.3751, 0.25], ["B", "4c", 0, 0.475, 0.25], ["B", "4c", 0, 0.6796, 0.25]], "relaxed_in": "r²SCAN", "starting_structure": "a calculated one from the Materials Project"}, "values": {"filled_shells": {"V 3d": {"electrons_per_atom": 3.9, "centre_eV": -3.37, "lower_mark_eV": -8.1, "upper_mark_eV": -0.6}, "Co 3d": {"electrons_per_atom": 7.8, "centre_eV": -2.51, "lower_mark_eV": -5.3, "upper_mark_eV": -0.8}, "B 2p": {"electrons_per_atom": 2.6, "centre_eV": -6.05, "lower_mark_eV": -10.8, "upper_mark_eV": -3.0}}, "states_at_the_fermi_level_per_eV_per_atom": 0.34, "mean_states_per_eV_per_atom_in_ranges_from_the_fermi_level": {"−1.5 to 0 eV": 0.57, "−0.3 to 0 eV": 0.27, "0 to 0.3 eV": 0.38, "0 to 1.5 eV": 0.52}, "shares_at_the_fermi_level_percent": {"V 3d": 56, "Co 3d": 33, "B 2p": 9, "the rest": 2}, "states_at_the_fermi_level_per_eV_per_atom_of_its_element": {"V 3d": 0.94, "Co 3d": 0.55, "B 2p": 0.053}}, "ground_state": {"method": "r²SCAN", "program": "our DFT code", "energy_above_hull_meV_per_atom": 0, "magnetic_order": "none"}, "notes_on_the_results": {"notes": ["Within 1.5 eV of the Fermi level the density of states, per eV and atom and averaged over about 0.1 eV, is highest (1.09) at −1.25 eV. It stays above half of that from −1.58 to −0.73 eV. Within 1.5 eV of the Fermi level it is lowest (0.24) at −0.30 eV."]}, "run_times": {"this_property": ["Our DFT code, r²SCAN single point with density of states (10 atoms, 12×12×12 k-mesh, 22×22×22 k-mesh for the density of states): 46 s on 16 vCPUs (Intel Xeon)."]}}